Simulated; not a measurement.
{"formula": "KV4O8", "space_group": "I4/m", "property": "surface energy and work function", "of": {"face": "(1 1 0)", "termination": "half a plane of K, with O at 0.30 Å beneath it as cut"}, "method": {"name": "r²SCAN on a slab", "program": "dft", "known_error": "In our r²SCAN tests on four faces of Fe and Ni, work functions were 0.25 to 1.0 eV too low, and Fe's mean surface energy matched measurement; other magnets' are untested."}, "notes": ["The slab was started in the crystal's magnetic order, and no other was tried at the face.", "The surface stress is rough: in our test on one face of a metal, it went from 0.8 to 1.9 N/m with the mesh and the thickness.", "The moments are sizes, for each element's outermost atoms, however deep those lie. Each is within a sphere whose radius is about 0.4 of its atom's shortest bond, so a change in that bond at the face changes the value by that alone.", "The cut leaves half of one plane on each side, and a face that ends in a whole plane can have very different values.", "The cut breaks 29.0 K–O (2.89 to 3.30 Å) and 9.7 V–O (1.98 Å) bonds per nm², for the two new faces together.", "The slab's atoms weren't shaken in DFT, so any distortion that orders the orbitals at the face may have been missed. In our tests with a U on six faces whose ions have a choice of orbitals, shaking lowered two surface energies, by 12 and 23%.", "The slab is bare and stoichiometric. A learned potential (PET-OMat) chose its cut and starting positions, from which r²SCAN relaxed it, with its middle held. A reconstruction may have been missed, and no other thickness was tried.", "The remaining notes are on the crystal's structure and ground state.", "Without a U, r²SCAN can turn an insulating oxide or halide with moments into a metal.", "r²SCAN can give a metal moments that are too large, or that the real one lacks, and can choose the wrong order."], "caution": "Some of these results are doubtful; see the notes after them.", "structure": {"cell": {"a": 9.826, "c": 2.98}, "sites": [["K", "2a", 0, 0, 0], ["V", "8h", 0.145, 0.3277, 0], ["O", "8h", 0.0399, 0.666, 0], ["O", "8h", 0.3014, 0.6551, 0]], "relaxed_in": "r²SCAN", "starting_structure": "a calculated one from the Materials Project", "slab": {"atoms": 52, "thickness_A": 13.9, "surface_cell": {"a": 5.96, "b": 7.11, "gamma": 77.9}}}, "values": {"surface_energy_J_per_m2": 0.69, "work_function_eV": 3.3, "tensile_surface_stress_averaged_over_directions_N_per_m": 0.9, "outer_atoms_move_out_from_slab_middle_A": {"K": -0.33}, "moment_within_spheres_of_topmost_atoms_μB": {"V": {"least": 0.64, "greatest": 1.12}}, "their_moment_within_spheres_in_the_crystal_μB": {"V": 0.99}}, "ground_state": {"method": "r²SCAN", "program": "dft", "energy_above_hull_meV_per_atom": 12, "magnetic_order": "ferromagnetic", "kind_of_order_is_decided_in_this_method": false}, "notes_on_the_results": {"notes": ["In r²SCAN+U (U = 1 eV on V) the crystal has a gap of 0.31 eV. Here it's relaxed and cut without the U, which our slabs keep only for closed shells, or for magnets with a clear gap. The slab's d or f electrons may still have settled in other orbitals than the crystal's, which isn't checked directly.", "The remaining notes are on the crystal's structure and ground state.", "Another structure of this formula, one from the Materials Project in space group I4/m, which starts out like the crystal and relaxes to a lower minimum, lies 8 meV per atom below the crystal."]}, "run_times": {"this_property": ["The learned potential PET-OMat, first guess at the structure, which DFT may not use (13 atoms): 9 s on 4 vCPUs (AMD EPYC).", "The learned potential PET-OMat, screening and relaxations of candidate slabs, 4 runs: from 80 s (at most 96 atoms, 1 face) to 4.3 min (at most 96 atoms, 13 faces) on 16 vCPUs (AMD EPYC), summing to 9.8 min.", "r²SCAN relaxation in a fixed cell (78 atoms, 28 k-points, spin-polarised, cell with vacuum, 14 steps): 26 s on one H100 GPU.", "r²SCAN relaxation in a fixed cell, 2 runs (spin-polarised, cell with vacuum, 9 steps): 3.4 min (91 atoms, 16 k-points) and 5.3 min (52 atoms, 42 k-points) on 16 vCPUs.", "r²SCAN single point, 6 runs (spin-polarised): from 1.9 min (26 atoms, 840 k-points) to 9.8 min (78 atoms, 60 k-points, cell with vacuum) on 16 vCPUs, summing to 22 min.", "Together these used 11 vCPU-hours and 26 s of an H100.", "These runs were for 3 cuts of its faces together."]}}